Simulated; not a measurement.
{"formula": "ZrSiO4", "space_group": "I4_1/amd", "property": "thermal expansion", "method": {"name": "the quasi-harmonic approximation to first order (Grüneisen's relation), by finite displacements in r²SCAN", "program": "The DFT code for the forces and stresses, with our own scripts for the phonons and their sums", "known_error": "In our test of r²SCAN on 31 insulators without moments, mostly simple and all bonded in three dimensions, the mean coefficient near 300 K was typically 9% from the measured one, and nine in ten were within 20%, while the seven whose axes were compared, all uniaxial, were typically 1 × 10⁻⁶/K off along an axis and 4 at worst, which a crystal that expands more may exceed."}, "notes": ["The phonons are frozen waves at 3 special wavevectors, in supercells of up to 48 atoms, with the crystal pulled and pushed by up to 0.8%.", "The modes and the stiffness are kept as at 0 K, so above 300 K a real crystal's coefficient usually rises further than these do.", "The full quasi-harmonic approximation, which lets the crystal soften as it swells, tends to overshoot in insulators. Here it takes each frequency as a straight line in the strain, which raised its value by 1 to 8% in our test on seven cubic crystals.", "Left out are defects, melting and other changes of phase, and any anharmonicity beyond the modes' shift with strain.", "A mean coefficient is over the directions, and at one temperature unless a range is named. The bulk moduli are Reuss's bound. Those at 0 and 300 K are the static lattice's at those temperatures' volumes, so they have only the softening that comes from swelling. The modes are grouped by frequency, and their Grüneisen parameters are weighted by heat capacity. Those, the thermal pressures and any compliances are at the volume of 0 K with zero-point motion, and the mean coefficient is the thermal pressure over three times the modulus there.", "The remaining notes are on the crystal's structure and ground state.", "The gap in r²SCAN is typically 20 to 30% too narrow, by our tests."], "caution": "Some of these results are doubtful; see the notes after them.", "structure": {"origin_choice": 2, "cell": {"a": 6.624, "c": 5.988}, "sites": [["Zr", "4a", 0, 0.75, 0.125], ["Si", "4b", 0, 0.25, 0.375], ["O", "16h", 0, 0.066, 0.1959]], "relaxed_in": "r²SCAN", "starting_structure": "a measured one from the Crystallography Open Database"}, "values": {"mean_linear_expansion_at_300_K_1e-6_per_K": 2.9, "expansion_by_axis_at_300_K_1e-6_per_K": {"a": 2.2, "b": 2.2, "c": 4.2}, "thermal_pressure_by_axis_at_300_K_MPa_per_K": {"a": 1.7, "b": 1.7, "c": 2.6}, "compliances_at_0_K_per_TPa": {"S11 + S12": 2.68, "S13": -0.87, "S33": 2.69}, "mean_linear_expansion_by_temperature_1e-6_per_K": {"100 K": null, "200 K": 2.0, "300 K": 2.9, "400 K": 3.4, "500 K": 3.8, "700 K": 4.2, "1000 K": 4.5, "1300 K": 4.6}, "mean_linear_expansion_from_300_to_1000_K_1e-6_per_K": 4.0, "fully_quasi_harmonic_expansion_at_300_K_1e-6_per_K": 2.9, "mean_gruneisen_parameter_at_300_K": 0.75, "mean_frequency_by_third_of_the_modes_cm-1": {"lowest": 209, "middle": 388, "highest": 825}, "gruneisen_parameter_by_third_of_the_modes": {"lowest": 0.4, "middle": 1.1, "highest": 0.9}, "part_of_mean_expansion_by_third_of_the_modes_1e-6_per_K": {"lowest": 0.7, "middle": 1.6, "highest": 0.6}, "thermal_pressure_at_300_K_MPa_per_K": 1.9, "zero_point_swelling_percent_of_volume": 0.57, "volume_at_300_K_Å3_per_atom": 11.02, "density_at_300_K_g_per_cm3": 4.6, "static_bulk_modulus_GPa": 223, "bulk_modulus_at_0_K_GPa": 218, "bulk_modulus_at_300_K_GPa": 217, "heat_capacity_at_constant_pressure_at_300_K_J_per_K_mol_atoms": 16.7, "specific_heat_at_300_K_J_per_g_K": 0.546}, "measured": ["The measured bulk modulus is 229.3 GPa, at room temperature, from the elastic constants, on natural single crystals (Münchhalfen and Schreuer, American Mineralogist, 2024).", "The measured heat capacity is 16.45 J/(K·mol of atoms), at 298 K (quoted by the CRC Handbook of Chemistry and Physics, 2000).", "The measured linear thermal expansion is 3.4 × 10⁻⁶/K, at 298 K, by diffraction, on a powder (assessed by Ehlers et al., American Mineralogist, 2022).", "The measured linear thermal expansion is 4.9 × 10⁻⁶/K, along c, at 298 K, by diffraction, on a powder (assessed by Ehlers et al., American Mineralogist, 2022).", "The measured linear thermal expansion is 2.6 × 10⁻⁶/K, in the basal plane, at 298 K, by diffraction, on a powder (assessed by Ehlers et al., American Mineralogist, 2022).", "Measured: Grüneisen parameter 0.89 (zircon, from thermal expansion, bulk modulus and specific heat, from elastic constants).", "Measured: bulk modulus 224.9 GPa (zircon, single crystal, 300 K, single-crystal X-ray diffraction in diamond-anvil cell).", "Measured: bulk modulus 224.5 GPa (single crystal, isothermal).", "Measured: density 4.69 g/cm³ (zircon, 298 K).", "Measured: density 4.6 g/cm³ (zircon, natural zircon sand grains).", "Measured: density 4.68 g/cm³ (zircon, 298 K, approximate).", "Measured: heat capacity 98.4 J/(mol K), or 16.4 J/(K·mol of atoms) (zircon, 298 K).", "Measured: heat capacity 98.659 J/(mol K) (single crystal, 298.15 K).", "Measured: heat capacity 16.8 J/(K·mol of atoms) (zircon, 273 K, refractory material).", "Measured: linear thermal expansion coefficient 4.2 10⁻⁶/K (zircon, 273 to 1273 K, mean over range).", "Measured: linear thermal expansion coefficient 4 10⁻⁶/K (zircon, in the basal plane, 293 K).", "Measured: linear thermal expansion coefficient 6 10⁻⁶/K (along c, 304 to 1158 K).", "Measured: linear thermal expansion coefficient 4.2 10⁻⁶/K (zircon, 293 to 1273 K).", "Measured: linear thermal expansion coefficient 3.7 10⁻⁶/K (single crystal, in the basal plane, average coefficient).", "Measured: linear thermal expansion coefficient 6.2 10⁻⁶/K (zircon, single crystal, along c).", "Measured: linear thermal expansion coefficient 4.5 10⁻⁶/K (zircon, 293 to 1273 K).", "Measured: linear thermal expansion coefficient 3.7 10⁻⁶/K (zircon, single crystal, in the basal plane).", "Measured: volume 10.88 Å³/atom (diffraction).", "Measured: volume 10.93 Å³/atom (diffraction).", "Measured: volume 10.90 Å³/atom (diffraction)."], "ground_state": {"method": "r²SCAN", "program": "dft", "energy_above_hull_meV_per_atom": 0, "magnetic_order": "none"}, "notes_on_the_results": {"notes": ["As a check, a set that samples the zone more coarsely (2 special wavevectors, in supercells of up to 24 atoms) gives a mean coefficient of 3.1 × 10⁻⁶/K and a mean Grüneisen parameter of 0.80. Along an axis the two sets' coefficients differ by up to 0.2 × 10⁻⁶/K. Both sets were chosen by the learned potentials PET-OMAD and PET-MAD, which give 2.9 and 3.2 × 10⁻⁶/K for the mean coefficient, on structures that the potentials relaxed and DFT didn't.", "At 100 K these wavevectors give a mean coefficient of 0.7 × 10⁻⁶/K, which may be far off and isn't counted as a result, since they stand poorly for the lowest modes.", "In the coarser set of wavevectors, the Grüneisen parameters of the groups of modes differ by up to 0.21, and their mean frequencies by up to 2%.", "Modes with a negative Grüneisen parameter cancel 15% of what the rest adds to the mean coefficient. In the coarser set that share is 9%.", "In DFT the crystal passes our test of stability at the wavevectors that give these numbers, near the volume that zero-point motion gives it. It is stable throughout the zone in the learned potentials PET-OMAD, PET-MAD and PET-OMat, on structures that the potentials relaxed and DFT didn't.", "A separate calculation of its harmonic spectrum, by frozen waves, found no imaginary mode at its own wavevectors."]}, "run_times": {"this_property": ["The learned potential PET-OMAD, relaxation, and quasi-harmonic phonons in supercells (12-atom unit cell): 1.8 min on 4 vCPUs (AMD EPYC).", "The learned potential PET-MAD, relaxation, and quasi-harmonic phonons in supercells (12-atom unit cell): 2.5 min on 4 vCPUs (AMD EPYC).", "The learned potential PET-OMat, relaxation, and quasi-harmonic phonons in supercells (12-atom unit cell): 72 s on 4 vCPUs (AMD EPYC).", "r²SCAN single point, 78 runs: from 5 s (12 atoms, 192 k-points) to 74 s (24 atoms, 32 k-points) on 4 vCPUs (Intel Xeon), summing to 39 min.", "r²SCAN single point, 48 runs (48 atoms): from 13 s (16 k-points) to 65 s (3×3×3 k-mesh) on 16 vCPUs, summing to 24 min.", "Together these used 9.3 vCPU-hours."]}}